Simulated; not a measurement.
{"reaction": "PtI3 → PtI2 + I", "what": "Loss of I from platinum triiodide as a radical, in the gas", "about": "Each species is calculated as one uncharged molecule in vacuum, in its lowest form found, whatever its form in a real solid, liquid or vapour. Molecules are chosen to fill series, and some have never been made.", "series": ["Loss of I from MI3 as a radical, in the gas", "Loss of X from PtX3 as a radical, in the gas", "Loss of I from PtIₙ as a radical, in the gas"], "method": {"program": "The DFT code, in Gaussian basis sets, with all electrons and scalar relativity (X2C).", "structures": "Shapes, conformers and spins were searched with the learned potential OrbMol-v2. The lowest few of each spin were then relaxed in PBE0-D3(BJ), which also gave the harmonic vibrations. That used x2c-TZVPPall on C and H, and the energies' basis on other atoms.", "energies": "Single points on those structures, each with a search for lower electronic states, in x2c-TZVPPall (quadruple zeta from K on) with added diffuse functions, and with no counterpoise correction. Open shells are unrestricted, and so is a singlet where that lowers it. Each species has the spin that is lowest in ωB97M-V, which is the main method. ωB97M(2) is a double hybrid. Its second-order term can fail badly for a partly filled d shell, above all in the first row.", "CCSD(T)": "On restricted Hartree–Fock orbitals, in x2c-TZVPPall, plus MP2's change on going to x2c-QZVPPall with added diffuse functions. Hf to Hg instead have cc-pwCVTZ-PP and cc-pwCVQZ-PP, with core potentials. The valence is correlated, with any shells just under it, and the rest is frozen. It isn't extrapolated to a complete basis. Where CCSD(T)'s reference wasn't Hartree–Fock's lowest determinant, both runs of MP2 kept that reference, by maximum overlap. ", "thermal_terms": "An ideal gas at 1 bar, of rigid rotors with PBE0-D3(BJ)'s unscaled harmonic vibrations. The entropy of modes under about 100 cm⁻¹ is damped by Grimme's formula. Only one conformer counts, so entropies and free energies of floppy molecules are rough. All the methods share these terms, and the spin–orbit shift.", "charges_and_bond_orders": "Intrinsic charges and spin populations come from the DFT code's own form of intrinsic atomic orbitals, and bond orders are Wiberg–Mayer indices in similar orbitals.", "spin_orbit_coupling": "Its shift is that of self-consistent two-component PBE0, in a triple-zeta basis with spin–orbit core potentials on heavy atoms. A light degenerate radical has its first-order lowering instead, and a free F, Cl or Br atom has its hydride's shift plus that lowering (an atom's from the DFT code's built-in PBE atom)."}, "check_against_measurements": "This reaction counts as unchecked, as the check had too few cases like it. On 30 measured transition metals' bond enthalpies (nearly all to F, Cl or methyl, and none of them to Zr or Hf), ωB97M-V is off by a mean of 18 kJ/mol (4.8%), and passes the marks that were set beforehand.", "check_of_the_search": "Of 139 random reactions that were searched again, with 2.5 times the effort and other random starts, 0 of 263 species and 2 of 32 saddles came out over 4 kJ/mol lower. The largest fall in a barrier was 41 kJ/mol (13%). The reaction enthalpies moved by a mean of 0.1 kJ/mol (0.04%). That leaves out 1 whose repeat hadn't ended.", "doubts": ["Some of these results are doubtful; see the notes after them."], "products_less_reactants": {"enthalpy_at_298_K_kJ_per_mol": {"ωB97M-V": 110.1, "PBE0-D3(BJ)": 134.3, "r²SCAN-D4": 135.9, "ωB97M(2)": 136.2, "CCSD(T)": 131.3}, "agreement": "The 5 values agree on its sign. They span 26 kJ/mol, or 24% of ωB97M-V's.", "its_parts_kJ_per_mol": {"ωB97M-V electronic energy": 152.0, "spin–orbit shift": -41.7, "PBE0-D3(BJ) zero-point energy": -1.4, "heating to 298 K": 1.2}, "PBE0-D3(BJ)_entropy_at_298_K_J_per_mol_K": 96, "ωB97M-V_Gibbs_energy_at_1_bar_kJ_per_mol": {"298 K": 81, "500 K": 61, "700 K": 40}, "D3(BJ)_dispersion's_part_of_PBE0's_value_kJ_per_mol": 11.9}, "the_broken_bond_in_PBE0-D3(BJ)": {"ligand": "I", "distances_Å": {"Pt–I": 2.492}, "bond_order": 0.75, "relaxed_force_constant_N_per_m": 202, "ligand's_intrinsic_charge_e": -0.18, "ligand's_Bader_charge_e": -0.07, "electronic_energy_to_part_the_unrelaxed_fragments_kJ_per_mol": 240, "their_relaxation_afterwards_kJ_per_mol": {"the rest": -65, "the ligand": 0}}, "ceilings_on_the_rate": {"method": "A rough ceiling, as no path was searched: the equilibrium constant, times the rate at which the two products would rejoin if every collision of hard spheres 5 Å across did so, and at most kT/h. A barrier to rejoining, a change of spin or the need to line up makes the real rate lower, perhaps by powers of ten. It's the forward rate alone, in the high-pressure limit, so a small molecule at a reactor's pressure can be far slower, and a surface far faster. The rates aren't checked against measurements, and an error of 10 kJ/mol changes one 8-fold at 300 °C. The methods share their entropies, whose error can be tenfold too, and isn't in the spread.", "200 °C": {"log10_of_the_rate_per_s": {"ωB97M-V": 2.6, "PBE0-D3(BJ)": -0.1, "r²SCAN-D4": -0.3, "ωB97M(2)": -0.3, "CCSD(T)": 0.2}, "spread_across_methods_in_powers_of_ten": 2.9, "in_ωB97M-V": {"set_by": "the products' parting", "ΔH_kJ_per_mol": 110, "log10_of_the_prefactor_of_exp(−ΔH/RT)_per_s": 14.7}}, "300 °C": {"log10_of_the_rate_per_s": {"ωB97M-V": 4.7, "PBE0-D3(BJ)": 2.5, "r²SCAN-D4": 2.3, "ωB97M(2)": 2.3, "CCSD(T)": 2.8}, "spread_across_methods_in_powers_of_ten": 2.4, "in_ωB97M-V": {"set_by": "the products' parting", "ΔH_kJ_per_mol": 110, "log10_of_the_prefactor_of_exp(−ΔH/RT)_per_s": 14.7}}, "400 °C": {"log10_of_the_rate_per_s": {"ωB97M-V": 6.2, "PBE0-D3(BJ)": 4.3, "r²SCAN-D4": 4.2, "ωB97M(2)": 4.1, "CCSD(T)": 4.5}, "spread_across_methods_in_powers_of_ten": 2.0, "in_ωB97M-V": {"set_by": "the products' parting", "ΔH_kJ_per_mol": 111, "log10_of_the_prefactor_of_exp(−ΔH/RT)_per_s": 14.8}}}, "species": [{"species": "PtI3", "name": "platinum triiodide", "formula": "I3Pt", "spin": "doublet", "⟨S²⟩_in_ωB97M-V": 0.757, "spins_tried": ["doublet", "quartet"], "starts_relaxed": {"by the learned potential": 34, "by DFT, until clearly higher": 11}, "in_PBE0-D3(BJ)": {"bonds_to_the_centre": [{"ligand": "I", "count": 1, "distances_Å": {"Pt–I": 2.462}, "bond_order": 0.89, "relaxed_force_constant_N_per_m": 221, "ligand's_intrinsic_charge_e": -0.01}, {"ligand": "I", "count": 2, "distances_Å": {"Pt–I": 2.492}, "bond_order": 0.75, "relaxed_force_constant_N_per_m": 202, "ligand's_intrinsic_charge_e": -0.18}], "angles_degrees": {"I–Pt–I": [108, 144]}, "centre's_charge_e": {"intrinsic": 0.36, "Bader": 0.07}, "centre's_intrinsic_spin_population": 0.37, "dipole_moment_D": 0.51, "highest_filled_level_eV": -7.13, "orbital_gap_eV": 1.98, "zero_point_energy_kJ_per_mol": 4.4, "entropy_at_298_K_J_per_mol_K": 403, "strongest_harmonic_infrared_bands_[cm⁻¹,km/mol]": [[224, 7], [233, 19]], "atoms_Å": "Pt 0.000 0.000 0.000; I -0.592 1.191 -2.072; I -1.973 0.068 1.522; I 2.346 -0.813 -0.218"}}, {"species": "PtI2", "name": "platinum diiodide", "formula": "I2Pt", "spin": "triplet", "⟨S²⟩_in_ωB97M-V": 2.017, "spins_tried": ["singlet", "triplet"], "electronic_energies_of_other_low_spins_over_this_one_kJ_per_mol": {"broken-symmetry singlet (a mixture of spins, with ⟨S²⟩ = 1.01 in ωB97M-V)": {"ωB97M-V": 21.5, "PBE0-D3(BJ)": 19.5, "r²SCAN-D4": 18.3, "ωB97M(2)": 19.3}}, "starts_relaxed": {"by the learned potential": 18, "by DFT, until clearly higher": 6}, "in_PBE0-D3(BJ)": {"bonds_to_the_centre": [{"ligand": "I", "count": 2, "distances_Å": {"Pt–I": 2.443}, "bond_order": 1.0, "relaxed_force_constant_N_per_m": 231, "ligand's_intrinsic_charge_e": -0.13}], "angles_degrees": {"I–Pt–I": [180]}, "centre's_charge_e": {"intrinsic": 0.26, "Bader": 0.11}, "centre's_intrinsic_spin_population": 1.06, "dipole_moment_D": 0.0, "highest_filled_level_eV": -7.64, "orbital_gap_eV": 2.73, "zero_point_energy_kJ_per_mol": 3.0, "entropy_at_298_K_J_per_mol_K": 319, "strongest_harmonic_infrared_bands_[cm⁻¹,km/mol]": [[253, 40]], "atoms_Å": "Pt 0.000 0.000 0.000; I 2.286 -0.206 0.839; I -2.286 0.207 -0.839"}}, {"species": "I", "name": "iodine atom", "formula": "I", "smiles": "[I]", "spin": "doublet", "⟨S²⟩_in_ωB97M-V": 0.753}], "notes_on_the_results": {"doubts": ["PtI2 has a degenerate ground state, whose spin–orbit lowering (about 18 kJ/mol to first order) is treated only roughly, and may be missed in part or wholly. Every method shares that error.", "CCSD(T) is unsure for PtI2, whose T1 diagnostic is 0.041.", "The DFT code warned of PtI2 in CCSD(T) (reference not lowest), so that method's value is less sure."]}, "run_times": ["search over shapes, conformers and spins, with the learned potential OrbMol-v2, 2 runs (3 to 4 atoms): 9 to 15 s each on 4 vCPUs (Intel Xeon).", "PBE0-D3(BJ) relaxations and vibrations, in the DFT code (4 atoms): 5,826 s on 8 vCPUs (AMD EPYC).", "single points in four functionals, with PBE0's charges and bond orders, in the DFT code (4 atoms): 344 s on 8 vCPUs (AMD EPYC).", "PBE0-D3(BJ) relaxations and vibrations, in the DFT code, 2 runs (1 to 3 atoms): 6 to 3,735 s each on 4 vCPUs (AMD EPYC).", "single points in four functionals, with PBE0's charges and bond orders, in the DFT code, 3 runs (1 to 3 atoms): 7 to 732 s each on 4 vCPUs (AMD EPYC).", "PBE0 single points without and with spin–orbit coupling, in the DFT code, 3 runs (1 to 4 atoms): 4 to 164 s each on 4 vCPUs (AMD EPYC).", "CCSD(T) in a triple-zeta basis, and MP2 in a quadruple-zeta one, in the DFT code, 3 runs (3 to 4 atoms): 186 to 1,607 s each on 16 vCPUs (AMD EPYC).", "CCSD(T) in a triple-zeta basis, and MP2 in a quadruple-zeta one, in the DFT code (1 atoms): 5 s on 4 vCPUs (AMD EPYC).", "PBE0-D3(BJ) single points of the two unrelaxed fragments, in the DFT code (3 atoms): 76 s on 4 vCPUs (AMD EPYC)."]}